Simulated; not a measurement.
{"material": "HfO2 with Ce on 6.25% of the cation sites, as a (001) film at -1% biaxial strain", "wanted": "its permittivity, stiffness and piezoelectric constants", "series": ["Fluorite oxides with 2 Ce on cation sites, in a cell of 32 formula units, as a (001) film at -1% strain: the host changes", "HfO2 with 2 X on cation sites, in a cell of 32 formula units, as a (001) film at -1% strain: the element X changes", "HfO2 with 2 Ce on cation sites, in a cell of 32 formula units, as a (001) film: the strain changes"], "method": "Plane-wave PAW DFT in our DFT code, at 0 K, in a neutral periodic cell of 32 formula units, Hf30Ce2O64, with a smooth cutoff centred at 570 eV (510 in HSE06). Structures were searched with the learned potential PET-MAD, and relaxed on the forces of r²SCAN+rVV10. The cations are in one fixed quasi-random arrangement. The search for the tetragonal phase leans against forms in which Hf and Zr lose their eighth bond, so such a form can lie lower. The film is a bulk cell with no surfaces, whose plane is held at this strain from the same composition's stress-free polar phase (positive is tensile). It can stretch and shear out of that plane. The other phases are clamped to that plane, each in the lowest of the orientations that fit it best. One that wasn't found may last in an orientation that fits less well. Values in r²SCAN, PBEsol and LDA are each relaxed again in that functional, on its own lattice. Gaps are between the last filled and the first empty level on four k-points that include Γ, after a search for lower electronic states, and HSE06's are on the r²SCAN+rVV10 structures. Optical permittivities and Born charges are by perturbation theory, on k-points that our DFT code refines. The ions' harmonic response, the stiffness and the Berry phases are by finite differences on the k-point (¼, ¼, ¼).", "definitions": "Permittivities are relative and at fixed strain, stiffnesses are at fixed field, and piezoelectric constants are the proper ones. All are those of one domain, with no part from moving walls, hopping defects or a change of phase. Axes 1, 2 and 3 are x, y and z, which lie along or near each cell's a, b and c. In the polar phase a is the long axis, and c points along the polarisation as counted from the fluorite structure. The tetragonal phase has a cell like the fluorite's, and its fourfold axis is that of its largest shift, which is usually a. d33f is along the normal of the film, with the plane across it clamped. A mean is a third of the trace. Stiffnesses are the slopes of the stress in the strained state, and C13 is that of σ3. The effective polar frequency is that at which one vibration with all the Born charges' strength would give the ions' part of the permittivity. The shifts are means along axis 3, for a field or a strain along it, and linearity is tested only there. Coordinations are Hoppe's effective ones.", "known_errors": ["Mean errors of r²SCAN+rVV10 against measurements at room temperature, with marks that were set beforehand: monoclinic and polar fluorites' static permittivity, 17% on 4 values (mark 25%); bulk yttria-stabilised zirconia's static permittivity, 21% on 4 values (mark 20%) and 44% on 1 change with doping, which misses; doped tetragonal and cubic films' static permittivity, 41% on 6 values (mark 25%), which misses; yttria-stabilised zirconia's optical permittivity, 9% on 1 value (mark 10%).", "For HfO2 and its alloys alone, the sizes were off by these amounts: static permittivity −31 to +145% (8 values).", "For ZrO2 and its alloys alone, the sizes were off by these amounts: static permittivity −11 to +27% (6 values); optical permittivity +9% (1 value).", "Laboratories differ by up to about half on these permittivities. Stiffnesses, piezoelectric constants, strained films and uncompensated vacancies weren't checked against measurements.", "Against denser k-meshes, in one or two doped cells, the semilocal permittivities, stiffnesses and e33 moved by 0.2% at most, and the shears' e by under 2%, but the one k-point splits tetragonal HfO2's two equal principal values by up to 6%.", "In 16 polar cells VASP, along our DFT code's patterns of shifts, differed on average by 2.9% in the ions' part of ε33, 3.7% in e33 and 0.6% in C33.", "In 3 doped hafnias, the standard deviation between two or three quasi-random arrangements was 0 to 2% in the monoclinic phase's mean static permittivity, 1 to 5% in the polar one's, 18 to 39% in the tetragonal one's and 7 to 43% in e33.", "In 5 doped zirconias, the standard deviation between two or three quasi-random arrangements was 0 to 1% in the monoclinic phase's mean static permittivity, 1 to 10% in the polar one's, 2 to 7% in the tetragonal one's and 3 to 32% in e33."], "phases": {"polar orthorhombic (Pca2₁)": {"mean_static_permittivity": {"r²SCAN+rVV10": 21.3, "r²SCAN": 21.9, "PBEsol": 22.7, "LDA": 21.7}, "static_permittivity_normal_to_the_film": {"r²SCAN+rVV10": 22.4, "r²SCAN": 23.0, "PBEsol": 23.4, "LDA": 22.2}, "static_permittivity_11_22_33": {"r²SCAN+rVV10": [19.0, 22.7, 22.4], "r²SCAN": [19.5, 23.4, 23.0], "PBEsol": [20.2, 24.5, 23.4], "LDA": [19.3, 23.4, 22.2]}, "mean_optical_permittivity": {"r²SCAN+rVV10": 4.88, "r²SCAN": 4.86, "PBEsol": 5.32, "LDA": 5.34}, "e33_C_per_m2": {"r²SCAN+rVV10": -1.2, "r²SCAN": -1.04, "PBEsol": -1.13, "LDA": -1.3}, "e31_C_per_m2": {"r²SCAN+rVV10": -1.17, "r²SCAN": -1.34, "PBEsol": -1.12, "LDA": -0.93}, "e32_C_per_m2": {"r²SCAN+rVV10": -1.44, "r²SCAN": -1.41, "PBEsol": -1.38, "LDA": -1.36}, "e15_C_per_m2": {"r²SCAN+rVV10": -0.09, "r²SCAN": -0.13, "PBEsol": -0.08, "LDA": -0.02}, "e24_C_per_m2": {"r²SCAN+rVV10": 0.71, "r²SCAN": 0.7, "PBEsol": 0.75, "LDA": 0.79}, "d33f_pm_per_V": {"r²SCAN+rVV10": -2.93, "r²SCAN": -2.52, "PBEsol": -2.85, "LDA": -3.16}, "C11_C22_C33_GPa": {"r²SCAN+rVV10": [432, 415, 414], "r²SCAN": [415, 414, 417], "PBEsol": [413, 397, 398], "LDA": [445, 416, 414]}, "C23_C13_C12_GPa": {"r²SCAN+rVV10": [147, 136, 182], "r²SCAN": [146, 129, 173], "PBEsol": [143, 134, 176], "LDA": [153, 150, 194]}, "C44_C55_C66_GPa": {"r²SCAN+rVV10": [98, 99, 143], "r²SCAN": [96, 94, 138], "PBEsol": [90, 92, 134], "LDA": [95, 100, 144]}, "gap_eV": {"r²SCAN+rVV10": 2.44, "r²SCAN": 2.39, "PBEsol": 2.14, "LDA": 2.2, "HSE06": 4.08}, "lattice_constants_A": {"r²SCAN+rVV10": [5.199, 4.996, 5.107], "r²SCAN": [5.216, 5.007, 5.121], "PBEsol": [5.195, 4.995, 5.106], "LDA": [5.148, 4.956, 5.063]}, "what_explains_them_in_r²SCAN+rVV10": {"angles_deg": [89.7, 90.0, 90.0], "volume_per_cation_site_A3": 33.16, "density_g_per_cm3": 10.42, "by_element": {"Ce": {"coordination": 6.7, "bond_A": 2.252, "bader_charge_e": 2.41, "mean_born_charge_e": 5.48, "shift_against_O_pm_per_MV_per_cm": 0.95, "shift_against_O_pm_per_percent_of_strain": -1.52}, "Hf": {"coordination": 6.8, "bond_A": 2.126, "bader_charge_e": 2.73, "mean_born_charge_e": 5.24, "shift_against_O_pm_per_MV_per_cm": 0.68, "shift_against_O_pm_per_percent_of_strain": -0.9}, "O": {"coordination": 3.4, "bond_A": 2.13, "bader_charge_e": -1.35, "mean_born_charge_e": -2.63}}, "mean_stress_in_the_plane_GPa": -4.9, "anions'_mean_polar_shift_A": 0.286, "effective_polar_frequency_per_cm": 312, "ions'_part_of_the_permittivity_33": {"linear": 17.6, "between fields of ±1 MV/cm": 17.6}, "with_the_ions_clamped": {"e33_C_per_m2": 0.65, "C33_GPa": 455}, "ions'_part_of_e33_C_per_m2": {"linear": -1.85, "between strains of ±0.5%": -1.85}}}, "tetragonal (P4₂/nmc)": {"orientation": "It has its fourfold axis in the film's plane.", "mean_static_permittivity": {"r²SCAN+rVV10": 58.0, "r²SCAN": 75.9, "PBEsol": 61.9, "LDA": 47.6}, "static_permittivity_normal_to_the_film": {"r²SCAN+rVV10": 82.2, "r²SCAN": 114.0, "PBEsol": 87.5, "LDA": 62.9}, "static_permittivity's_principal_values": {"r²SCAN+rVV10": [18.2, 73.3, 82.4], "r²SCAN": [18.2, 94.5, 115.0], "PBEsol": [19.5, 78.3, 87.7], "LDA": [19.6, 60.2, 62.9]}, "mean_optical_permittivity": {"r²SCAN+rVV10": 4.92, "r²SCAN": 4.89, "PBEsol": 5.37, "LDA": 5.4}, "gap_eV": {"r²SCAN+rVV10": 2.76, "r²SCAN": 2.72, "PBEsol": 2.44, "LDA": 2.47, "HSE06": 4.29}, "lattice_constants_A": {"r²SCAN+rVV10": [5.199, 4.996, 5.093], "r²SCAN": [5.216, 5.007, 5.107], "PBEsol": [5.195, 4.995, 5.089], "LDA": [5.148, 4.956, 5.045]}, "share_of_Hf_and_Zr_with_eight_bonds_of_those_that_vacancies_allow": {"r²SCAN+rVV10": 1.0, "r²SCAN": 1.0, "PBEsol": 1.0, "LDA": 1.0}, "what_explains_them_in_r²SCAN+rVV10": {"volume_per_cation_site_A3": 33.07, "density_g_per_cm3": 10.448, "by_element": {"Ce": {"coordination": 7.6, "bond_A": 2.284, "bader_charge_e": 2.42, "mean_born_charge_e": 5.35, "shift_against_O_pm_per_MV_per_cm": 2.02}, "Hf": {"coordination": 6.7, "bond_A": 2.136, "bader_charge_e": 2.74, "mean_born_charge_e": 5.31, "shift_against_O_pm_per_MV_per_cm": 3.1}, "O": {"coordination": 3.3, "bond_A": 2.145, "bader_charge_e": -1.36, "mean_born_charge_e": -2.66}}, "mean_stress_in_the_plane_GPa": -3.6, "anions'_mean_tetragonal_shift_along_a_b_c_A": [0.25, 0.0, 0.04], "effective_polar_frequency_per_cm": 174, "ions'_part_of_the_permittivity_33": {"linear": 77.1, "between fields of ±1 MV/cm": 76.4}}}, "monoclinic (P2₁/c)": {"orientation": "It has its long axis (when stress-free) along the film's normal and its twofold axis in the film's plane.", "mean_static_permittivity": {"r²SCAN+rVV10": 17.8, "r²SCAN": 18.1, "PBEsol": 18.6, "LDA": 17.9}, "static_permittivity_normal_to_the_film": {"r²SCAN+rVV10": 15.4, "r²SCAN": 15.7, "PBEsol": 16.0, "LDA": 15.2}, "static_permittivity's_principal_values": {"r²SCAN+rVV10": [14.9, 18.7, 19.7], "r²SCAN": [15.2, 19.2, 20.0], "PBEsol": [15.6, 19.6, 20.7], "LDA": [15.0, 18.7, 20.0]}, "mean_optical_permittivity": {"r²SCAN+rVV10": 4.74, "r²SCAN": 4.7, "PBEsol": 5.14, "LDA": 5.17}, "gap_eV": {"r²SCAN+rVV10": 2.6, "r²SCAN": 2.55, "PBEsol": 2.3, "LDA": 2.36, "HSE06": 4.25}, "lattice_constants_A": {"r²SCAN+rVV10": [5.199, 4.996, 5.313], "r²SCAN": [5.216, 5.007, 5.346], "PBEsol": [5.195, 4.995, 5.329], "LDA": [5.148, 4.956, 5.277]}, "what_explains_them_in_r²SCAN+rVV10": {"angles_deg": [81.8, 90.0, 90.0], "volume_per_cation_site_A3": 34.15, "density_g_per_cm3": 10.119, "by_element": {"Ce": {"coordination": 6.6, "bond_A": 2.235, "bader_charge_e": 2.41, "mean_born_charge_e": 5.49, "shift_against_O_pm_per_MV_per_cm": 0.58}, "Hf": {"coordination": 6.7, "bond_A": 2.119, "bader_charge_e": 2.72, "mean_born_charge_e": 5.18, "shift_against_O_pm_per_MV_per_cm": 0.41}, "O": {"coordination": 3.4, "bond_A": 2.125, "bader_charge_e": -1.35, "mean_born_charge_e": -2.6}}, "mean_stress_in_the_plane_GPa": -5.3, "effective_polar_frequency_per_cm": 348, "ions'_part_of_the_permittivity_33": {"linear": 10.8, "between fields of ±1 MV/cm": 10.8}}}}, "changes": {"from": "HfO2 with Ce on 6.25% of the cation sites, as a (001) film at 0% biaxial strain", "the polar phase's static permittivity normal to the film": {"r²SCAN+rVV10": -0.5, "r²SCAN": -0.6, "PBEsol": -0.5, "LDA": -0.4, "methods_agree_on_the_sign": "yes"}, "the polar phase's e33, in C/m²": {"r²SCAN+rVV10": 0.28, "r²SCAN": 0.31, "PBEsol": 0.28, "LDA": 0.25, "methods_agree_on_the_sign": "yes"}, "the polar phase's d33 with its plane clamped, in pm/V": {"r²SCAN+rVV10": 0.84, "r²SCAN": 0.88, "PBEsol": 0.88, "LDA": 0.82, "methods_agree_on_the_sign": "yes"}, "the tetragonal phase's static permittivity normal to the film, with its fourfold axis in the film's plane": {"r²SCAN+rVV10": -39.6, "PBEsol": -45.5, "LDA": -21.1, "methods_agree_on_the_sign": "no", "note": "In at least one method the other case's tetragonal cell is far from its pure phase."}, "the monoclinic phase's static permittivity normal to the film, with its long axis (when stress-free) along the film's normal and its twofold axis in the film's plane": {"r²SCAN+rVV10": -0.1, "r²SCAN": -0.2, "PBEsol": -0.2, "LDA": -0.2, "methods_agree_on_the_sign": "too close to tell"}}, "r²SCAN+rVV10_structure_of_the_polar_phase": {"cell_A": [[10.398, 0.0, 0.0], [0.0, 9.991, 0.0], [-0.003, 0.061, 10.214]], "fractional_positions": {"Ce": "0.9895 0.9996 0.9939; 0.7597 0.4974 0.7450", "Hf": "0.9840 0.9897 0.5004; 0.0182 0.7571 0.7478; 0.0175 0.7581 0.2490; 0.9844 0.4893 0.0023; 0.9862 0.4896 0.4960; 0.0173 0.2616 0.7484; 0.0163 0.2614 0.2544; 0.7624 0.9893 0.7459; 0.7671 0.9897 0.2520; 0.7332 0.7624 0.0053; 0.7331 0.7606 0.4974; 0.7666 0.4913 0.2495; 0.7315 0.2607 0.0007; 0.7328 0.2544 0.4966; 0.4826 0.9919 0.0022; 0.4822 0.9889 0.5001; 0.5142 0.7612 0.7534; 0.5160 0.7590 0.2500; 0.4838 0.4914 0.0018; 0.4836 0.4888 0.5001; 0.5143 0.2544 0.7502; 0.5165 0.2583 0.2502; 0.2660 0.9894 0.7503; 0.2668 0.9907 0.2515; 0.2356 0.7551 0.0003; 0.2332 0.7576 0.5000; 0.2676 0.4898 0.7499; 0.2677 0.4911 0.2524; 0.2353 0.2632 0.0030; 0.2343 0.2569 0.5003", "O": "0.8648 0.8518 0.8711; 0.8808 0.8498 0.6237; 0.8698 0.8527 0.3756; 0.8771 0.8492 0.1297; 0.9400 0.5896 0.8220; 0.8214 0.5893 0.5505; 0.9382 0.5847 0.3115; 0.8143 0.5868 0.0646; 0.8750 0.3445 0.8794; 0.8841 0.3496 0.6192; 0.8677 0.3535 0.3745; 0.8813 0.3548 0.1275; 0.9300 0.0872 0.7962; 0.8117 0.0818 0.5593; 0.9353 0.0880 0.3173; 0.8102 0.0925 0.0740; 0.6161 0.9006 0.8767; 0.6289 0.8915 0.6248; 0.6175 0.8946 0.3761; 0.6305 0.8982 0.1273; 0.6799 0.6712 0.8288; 0.5740 0.6511 0.5796; 0.6849 0.6622 0.3174; 0.5655 0.6612 0.0717; 0.6101 0.3877 0.8789; 0.6260 0.3844 0.6187; 0.6183 0.3953 0.3733; 0.6318 0.3964 0.1255; 0.6838 0.1601 0.8183; 0.5657 0.1542 0.5706; 0.6830 0.1601 0.3181; 0.5629 0.1621 0.0695; 0.3688 0.8533 0.8758; 0.3810 0.8518 0.6251; 0.3676 0.8528 0.3752; 0.3838 0.8543 0.1251; 0.4358 0.5875 0.8207; 0.3185 0.5882 0.5686; 0.4354 0.5891 0.3211; 0.3173 0.5880 0.0716; 0.3663 0.3529 0.8746; 0.3812 0.3518 0.6249; 0.3690 0.3529 0.3753; 0.3822 0.3544 0.1259; 0.4301 0.0879 0.8202; 0.3157 0.0876 0.5713; 0.4343 0.0881 0.3203; 0.3133 0.0890 0.0702; 0.1243 0.8863 0.8690; 0.1318 0.8950 0.6234; 0.1179 0.8948 0.3753; 0.1397 0.8879 0.1289; 0.1872 0.6578 0.8179; 0.0677 0.6582 0.5697; 0.1846 0.6590 0.3214; 0.0657 0.6618 0.0669; 0.1203 0.3955 0.8760; 0.1333 0.3939 0.6256; 0.1207 0.3948 0.3761; 0.1331 0.4012 0.1275; 0.1758 0.1524 0.8295; 0.0667 0.1603 0.5671; 0.1849 0.1602 0.3209; 0.0684 0.1737 0.0781"}}, "run_times": ["one phase's search with PET-MAD, and its r²SCAN+rVV10 relaxations in our DFT code, 6 runs (96 atoms): 307 to 519 s each on 4 vCPUs (AMD EPYC).", "one phase's r²SCAN+rVV10 relaxations in our DFT code as a clamped film, with starts and steps from PET-MAD, 3 runs (96 atoms): 221 to 453 s each on 4 vCPUs (AMD EPYC).", "r²SCAN+rVV10 relaxations and responses to fields and strains, for 3 phases, in our DFT code (96 atoms): 3,337 s on 16 vCPUs (AMD EPYC).", "the phases relaxed again in r²SCAN, in our DFT code, with steps from PET-MAD (96 atoms): 176 s on 8 vCPUs (AMD EPYC).", "r²SCAN relaxations and responses to fields and strains, for 3 phases, in our DFT code (96 atoms): 1,939 s on 16 vCPUs (AMD EPYC).", "the phases relaxed again in PBEsol, in our DFT code, with steps from PET-MAD (96 atoms): 222 s on 8 vCPUs (AMD EPYC).", "PBEsol relaxations and responses to fields and strains, for 3 phases, in our DFT code (96 atoms): 2,475 s on 16 vCPUs (AMD EPYC).", "the phases relaxed again in LDA, in our DFT code, with steps from PET-MAD (96 atoms): 159 s on 8 vCPUs (AMD EPYC).", "LDA relaxations and responses to fields and strains, for 3 phases, in our DFT code (96 atoms): 2,002 s on 16 vCPUs (AMD EPYC).", "HSE06 single points in our DFT code, with a search for lower electronic states (96 atoms): 40 s on one H200."]}